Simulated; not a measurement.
{"formula": "Y2VZnN", "space_group": "P4/mmm", "property": "orbital make-up of the electronic states", "method": {"name": "r²SCAN, with Löwdin's projections of the states", "program": "our DFT code", "known_error": "In our tests on 61 crystals, our DFT code and VASP agreed within 0.05 eV on a centre and 1 point on a share nine times in ten, but another choice of orbitals often changes a share by 10 to 60% of itself, and typically moves a centre by 0.1 eV, or by 0.3 for an early metal's d and 0.7 for a metal's p."}, "notes": ["Our DFT code projects the states on free atoms' orbitals, made orthogonal by Löwdin's method, and our own script averages over energy, so counts and shares are approximate.", "A shell's centre is the mean energy of the middle 80% of its filled states, over all its element's atoms, and its marks are the means around their 10% and 90% points. Its count includes its share of the bonds, so a formally empty shell has one too.", "What a shell has below the lowest energy that is counted, as in the 2s bands of N, O and F, is left out, so its count can be short.", "In our tests against measurement (in arXiv:1505.05245 and arXiv:2007.11150), r²SCAN put the d states of Zn and Cd 1.6 to 3.2 eV too high.", "Energies are from the Fermi level, and states are counted down to −12 eV, or −17 for Zn 3d. A shell may have gaps between its marks, so its centre is a mean and needn't be a level. Weight in a distant band can pull a mark far out, and the centre too.", "Densities of states are of both spins, and are converged to about 5%, except beside narrow peaks and in dips. Those at the Fermi level are averaged over about 0.1 eV, so beside a steep edge they take in its tail.", "The rest of the states lies in shells that aren't named, such as most elements' outer s, or in no orbital, as between the atoms. Most metals' empty p shells aren't projected on, so their neighbours' counts and shares take in part of that weight.", "The d shell of Y is wide enough to take in part of the neighbours' states, so its weight in the filled states and at the Fermi level can be too high.", "The remaining notes are on the crystal's structure and ground state.", "r²SCAN can give a metal moments that are too large, or that the real one lacks, and can choose the wrong order."], "structure": {"cell": {"a": 4.91, "c": 3.871}, "sites": [["Y", "2e", 0, 0.5, 0.5], ["V", "1a", 0, 0, 0], ["Zn", "1c", 0.5, 0.5, 0], ["N", "1b", 0, 0, 0.5]], "relaxed_in": "r²SCAN", "starting_structure": "a calculated one from the Alexandria database"}, "values": {"filled_shells": {"Y 4d": {"electrons_per_atom": 2.2, "centre_eV": -2.1, "lower_mark_eV": -5.1, "upper_mark_eV": -0.5}, "V 3d": {"electrons_per_atom": 3.7, "centre_eV": -1.97, "lower_mark_eV": -5.0, "upper_mark_eV": -0.7}, "Zn 3d": {"electrons_per_atom": 9.9, "centre_eV": -7.11, "lower_mark_eV": -7.2, "upper_mark_eV": -7.1}, "N 2p": {"electrons_per_atom": 4.2, "centre_eV": -4.66, "lower_mark_eV": -5.8, "upper_mark_eV": -3.5}}, "states_at_the_fermi_level_per_eV_per_atom": 0.29, "mean_states_per_eV_per_atom_in_ranges_from_the_fermi_level": {"−1.5 to 0 eV": 0.61, "−0.3 to 0 eV": 0.29, "0 to 0.3 eV": 0.45, "0 to 1.5 eV": 0.67}, "shares_at_the_fermi_level_percent": {"Y 4d": 56, "V 3d": 23, "N 2p": 2, "Zn 3d": 1, "the rest": 18}, "states_at_the_fermi_level_per_eV_per_atom_of_its_element": {"Y 4d": 0.41, "V 3d": 0.33, "Zn 3d": 0.011, "N 2p": 0.023}}, "ground_state": {"method": "r²SCAN", "program": "our DFT code", "energy_above_hull_meV_per_atom": 60, "magnetic_order": "ferromagnetic"}, "notes_on_the_results": {"notes": ["Within 1.5 eV of the Fermi level the density of states, per eV and atom and averaged over about 0.1 eV, is highest (1.09) at the lower end of that range. Within 1.5 eV of the Fermi level it is lowest (0.27) at −0.05 eV."]}, "run_times": {"this_property": ["Our DFT code, r²SCAN single point with density of states (5 atoms, 441 k-points, 3,332-point k-mesh for the density of states, spin-polarised): 10 s on 16 vCPUs (AMD EPYC)."]}}